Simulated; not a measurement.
{"formula": "Tl3PaPu3S8", "space_group": "R-3m", "property": "relaxed structure and formation energy", "method": {"name": "r²SCAN+rVV10", "program": "dft", "known_error": "On compounds of Pa to Cm in our tests, with or without rVV10, it missed over 50 measured formation enthalpies by 0.07 to 0.08 eV per atom and 147 volumes by 2.2% on average."}, "notes": ["A learned potential took the relaxation's first steps, and DFT finished it. No distortion of lower symmetry was looked for, except any that an order of spins or orbitals brings, so the crystal may be unstable against one.", "The values with spin–orbit coupling rest on a further run, with no atom moved and the spins started along c. All the others leave it out. With Pa to Cm we haven't tested the coupling's effect on the formation energy against measurement, and it can differ much between functionals and between programs.", "The hull is built from a list of measured and predicted phases of these elements, in the same method. Most of those were relaxed by a learned potential and then loosely by DFT, which in a few left the potential's cell as it was.", "In our tests the cohesive energies of Th to Cm missed by up to 1 eV per atom.", "Without spin–orbit coupling, which lowers free atoms of Tl, Pb, Bi and Po, the cohesive energy is too high.", "The density takes Pu's mass number as 244.", "A label such as S1 counts that element's sites, in the structure's order.", "Our list of phases has no other structure of this formula, so none was compared.", "Few compounds of Pa have been made, so a missing competing phase is likelier than usual.", "A partly filled 5f shell has several states in r²SCAN, and a calculation can end in one that is up to 0.1 eV per atom above the lowest, with another gap and another ranking of the magnetic orders.", "The moments on protactinium and plutonium are the spins alone, without the orbital moment, which opposes the spin and is usually as large or larger. The real moments on protactinium and plutonium, and their order, may be quite different, or they may vanish. With five 5f electrons plutonium's real moment is about 1 μB at most, and with six it is zero, so a larger spin here doesn't mean a larger real moment.", "Protactinium and plutonium have no stable isotopes, so this crystal is radioactive.", "r²SCAN+rVV10 can choose the wrong magnetic order, or give one to a crystal that really has none."], "caution": "Some of these results are doubtful; see the notes after them.", "structure": {"cell": {"a": 8.19, "c": 22.161}, "sites": [["Tl", "9d", 0.5, 0, 0.5], ["Pa", "3a", 0, 0, 0], ["Pu", "9e", 0.5, 0, 0], ["S", "6c", 0, 0, 0.2671], ["S", "18h", 0.1615, 0.8385, 0.0661]], "relaxed_in": "r²SCAN+rVV10", "before_relaxation": {"source": "a calculated one from the Alexandria database", "space_group": "R-3m", "cell": {"a": 8.145, "c": 22.546}, "sites": [["Tl", "9d", 0.5, 0, 0.5], ["Pa", "3a", 0, 0, 0], ["Pu", "9e", 0.5, 0, 0], ["S", "6c", 0, 0, 0.2694], ["S", "18h", 0.1609, 0.8391, 0.0641]]}}, "values": {"formation_energy_eV_per_atom": -1.581, "energy_above_hull_meV_per_atom": 36, "cohesive_energy_eV_per_atom": 4.89, "band_gap_eV": 0.2, "gap_is_direct": false, "least_direct_gap_eV": 0.22, "density_g_per_cm3": 7.09, "volume_Å3_per_atom": 28.6, "magnetic_order": "antiferromagnetic", "kind_of_order_is_decided_in_this_method": false, "net_moment_μB_per_formula_unit": 0.0, "formation_energy_with_spin_orbit_eV_per_atom": -1.534, "band_gap_with_spin_orbit_eV": 0.16, "dimensions_of_bonding": 3, "is_polar": false, "nearest_neighbours_Å": {"Pa–S": 2.72, "Pu–S": 2.78, "Tl–S": 3.22}, "neighbours": {"Tl": "6 S (4 at 3.22 and 2 at 3.25 Å) [TlS₆ octahedron, angles 76 to 104°]", "Pa": "6 S at 2.72 Å [PaS₆ octahedron, angles 86 to 94°]", "Pu": "6 S (2 at 2.78 and 4 at 2.81 Å) [PuS₆ octahedron, angles 83 to 97°]", "S1": "3 Pu at 2.78 Å and 3 Tl at 3.25 Å", "S2": "1 Pa at 2.72 Å, 2 Pu at 2.81 Å and 2 Tl at 3.22 Å"}, "lowest_mixture_of_other_formulas": [{"formula": "TlPuS2", "space_group": "R-3m", "share_of_atoms": 0.444, "formation_energy_eV_per_atom": -1.515, "structure_is_from": "Alexandria"}, {"formula": "PaPu2S5", "space_group": "Pnma", "share_of_atoms": 0.356, "formation_energy_eV_per_atom": -2.109, "structure_is_by_analogy": true}, {"formula": "Tl4PaS4", "space_group": "C2/m", "share_of_atoms": 0.2, "formation_energy_eV_per_atom": -0.97, "structure_is_by_analogy": true}], "energy_above_that_mixture_meV_per_atom": 36}, "notes_on_the_results": {"notes": ["Through its 6 S, Tl shares edges with 4 Tl, 2 Pa and 4 Pu, and corners with 6 Pu. Through its 6 S, Pa shares edges with 6 Tl and 6 Pu. Through its 6 S, Pu shares edges with 4 Tl, 2 Pa and 4 Pu, and corners with 6 Tl.", "The formation energy is relative to hcp Tl, tetragonal Pa, distorted δ-Pu (not its usual form, antiferromagnetic in r²SCAN+rVV10, unlike the real metal) and orthorhombic S₈.", "The magnetic order is undecided, since the lowest states are too close to rank with confidence.", "Its gap is called direct or indirect in the zone of the magnetic cell, which is twice as large as the crystal's primitive cell and folds its bands. r²SCAN puts the filled 5f levels of protactinium and plutonium too high and the empty ones too low, so the real gap may be much wider than r²SCAN's.", "Spin–orbit coupling changes the gap by at most a third, and on average narrows the direct gaps by under a third of the least one, so the bands are taken not to be inverted by it. Its band edges weren't searched for again with spin–orbit coupling, so its gap with that may be too wide."]}, "run_times": {"relaxation_and_ground_state": ["The learned potential PET-OMat, first guess at the structure, which DFT may not use (15 atoms): 11 s on 4 vCPUs (Intel Xeon).", "r²SCAN+rVV10 single point, 4 runs (15 atoms, spin-polarised): from 65 s (3×3×3 k-mesh, light settings) to 2.0 min (25 k-points) on 4 vCPUs, summing to 5.7 min.", "r²SCAN+rVV10 single point, 12 runs (spin-polarised): from 26 s (30 atoms, 25 k-points, light settings) to 3.6 min (60 atoms, 16 k-points, light settings) on 16 vCPUs, summing to 20 min.", "r²SCAN+rVV10 relaxation, 3 runs (spin-polarised): from 71 s (15 atoms, 98 k-points, 2 steps) to 5.4 min (15 atoms, 4×4×4 k-mesh, 6 steps) on 16 vCPUs, summing to 8.6 min.", "r²SCAN+rVV10 single point with band energies, 3 runs (30 atoms, spin-polarised): from 51 s (25 k-points, bands at 7 k-points) to 2.1 min (49 k-points, bands at 40 k-points) on 16 vCPUs (AMD EPYC), summing to 4.9 min.", "r²SCAN+rVV10+SOC single point with band energies (30 atoms, 25 k-points, bands at 7 k-points): 9.4 min on 16 vCPUs (AMD EPYC).", "Together these used 12 vCPU-hours."]}}